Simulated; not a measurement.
{"formula": "CuInZrS3", "space_group": "P2_1/m", "property": "orbital make-up of the electronic states", "method": {"name": "r²SCAN, with Löwdin's projections of the states", "program": "our DFT code", "known_error": "In our tests on 61 crystals, our DFT code and VASP agreed within 0.05 eV on a centre and 1 point on a share nine times in ten, but another choice of orbitals often changes a share by 10 to 60% of itself, and typically moves a centre by 0.1 eV, or by 0.3 for an early metal's d and 0.7 for a metal's p."}, "notes": ["Our DFT code projects the states on free atoms' orbitals, made orthogonal by Löwdin's method, and our own script averages over energy, so counts and shares are approximate.", "A shell's centre is the mean energy of the middle 80% of its filled states, over all its element's atoms, and its marks are the means around their 10% and 90% points. Its count includes its share of the bonds, so a formally empty shell has one too.", "Energies are from the valence-band top, and states are counted down to −12 eV, or −17 for In 5s, In 5p, Zr 4d and S 3p. A shell may have gaps between its marks, so its centre is a mean and needn't be a level. Weight in a distant band can pull a mark far out, and the centre too.", "The shares of the highest filled and the lowest empty state are means over any states that are degenerate with them. Those within 0.3 eV can differ, since a flatter band nearby can outweigh that state.", "The rest of the states lies in shells that aren't named, such as most elements' outer s, or in no orbital, as between the atoms. Most metals' empty p shells aren't projected on, so their neighbours' counts and shares take in part of that weight.", "These states are calculated without spin–orbit coupling, which would split In 5p.", "The remaining notes are on the crystal's structure and ground state.", "r²SCAN puts Cu's and Ag's filled d levels too high, so such a compound's gap is typically 0.6 to 1.1 eV too narrow, and can close."], "structure": {"cell": {"a": 7.804, "b": 3.725, "c": 9.836, "beta": 112.27}, "sites": [["Cu", "2e", 0.0765, 0.25, 0.1023], ["In", "2e", 0.2819, 0.25, 0.8049], ["Zr", "2e", 0.6973, 0.25, 0.6631], ["S", "2e", 0.0774, 0.25, 0.3362], ["S", "2e", 0.5534, 0.25, 0.3725], ["S", "2e", 0.7623, 0.25, 0.9333]], "relaxed_in": "r²SCAN", "starting_structure": "a calculated one from the Open Quantum Materials Database"}, "values": {"filled_shells": {"Cu 3d": {"electrons_per_atom": 9.7, "centre_eV": -2.48, "lower_mark_eV": -4.2, "upper_mark_eV": -1.0}, "In 5s": {"electrons_per_atom": 1.8, "centre_eV": -3.22, "lower_mark_eV": -5.9, "upper_mark_eV": -1.0}, "In 5p": {"electrons_per_atom": 0.9, "centre_eV": null, "lower_mark_eV": null, "upper_mark_eV": -1.8}, "Zr 4d": {"electrons_per_atom": 2.7, "centre_eV": null, "lower_mark_eV": null, "upper_mark_eV": -1.3}, "S 3p": {"electrons_per_atom": 4.7, "centre_eV": -3.41, "lower_mark_eV": -5.4, "upper_mark_eV": -1.1}}, "shares_within_0.3_eV_of_the_valence_band_top_percent": {"S 3p": 49, "Cu 3d": 32, "Zr 4d": 9, "In 5s": 7, "In 5p": 1, "the rest": 2}, "shares_within_0.3_eV_of_the_conduction_band_bottom_percent": {"Zr 4d": 70, "S 3p": 15, "In 5p": 4, "Cu 3d": 2, "In 5s": 1, "the rest": 8}, "shares_of_the_highest_filled_state_percent": {"S 3p": 52, "Cu 3d": 39, "Zr 4d": 7, "the rest": 1}, "shares_of_the_lowest_empty_state_percent": {"Zr 4d": 67, "S 3p": 13, "In 5p": 7, "Cu 3d": 3, "In 5s": 1, "the rest": 10}}, "ground_state": {"method": "r²SCAN", "program": "our DFT code", "energy_above_hull_meV_per_atom": 49, "magnetic_order": "none"}, "notes_on_the_results": {"notes": ["Part of In 5p lies far down, among the s bands, which pull its lower mark down to −13.3 eV, and can pull its centre too, which comes out at −5.41 eV, so neither is given as a value.", "Part of Zr 4d lies far down, among the s bands, which pull its lower mark down to −10.4 eV, and can pull its centre too, which comes out at −3.94 eV, so neither is given as a value."]}, "run_times": {"this_property": ["Our DFT code, r²SCAN single point with density of states (12 atoms, 128 k-points, 720-point k-mesh for the density of states): 31 s on 16 vCPUs (AMD EPYC)."]}}